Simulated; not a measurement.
{"material": "amorphous Mg₀.₇Be₀.₃O₁ on 4H-SiC", "family": "amorphous insulators on GaN and silicon carbide", "design": {"channel": "4H-SiC", "host": "Mg", "guest": "Be", "share": 0.3, "nitrogen": 0}, "what": "one periodic stack of amorphous Mg₀.₇Be₀.₃O₁ and 4H-SiC(0001), with two interfaces", "formula": "Be19Mg45C120H24O76Si120", "method": "Quenched from the melt with the learned potential PET-MAD, and partly relaxed in r²SCAN with the channel's inner planes held. The barriers use this stack's line-up, HSE06 edges for the channel, and dielectric-dependent PBE0 edges for the vibrating glass. The channel is two mirrored halves, whose backs are capped with hydrogen and face each other across a gap.", "check_against_measurements": {"summary": "Barriers for holes were compared with 18 photoemission values from three groups, mostly of simple oxides on GaN. A change of insulator within one group's values was 0.63 eV off, against 1.03 eV for predicting no change, but among the metal oxides alone it was hardly better than predicting no change. Barriers for electrons failed the same check (1.6 eV off, no better than no change), and oxynitrides, the interface's own dipole and the other properties are unchecked.", "properties": {"barrier for holes": {"bar": "missed, with an error in a change of 0.63 eV, where 0.5 was allowed and predicting no change gives 1.03", "least_change_taken_as_resolved": "0.65 eV"}}, "failed": {"barrier for electrons": "an error in a change of 1.63 eV, against a bar of 0.50 and 1.60 for predicting no change"}}, "known_limit": "Against 12 measured cases on GaN and SiC, ten of this method's conduction edges were within about 0.8 eV, as often high as low. MgO's was about 3 eV too low, and that of an oxide of Al and Ti 1.5 eV too high. So a change in the barrier for electrons between insulators was no better than predicting none.", "caveats": ["By our own rule, a cell is partly crystallised if its cations' strongest Bragg peak is over half a perfect crystal's. Glassy ones have 0.15 to 0.4 of it, and some lie between.", "The hybrid's gaps of these glasses can miss those of real films by about 2 eV either way. Silica's is 9.9 eV against a measured 8.9 (Afanas'ev and Stesmans, 2000), and MgO's barriers on GaN are 2.3 eV for holes and 0.1 for electrons, against a measured 1.2 and 2.8 (Supardan and colleagues, 2019)."], "why_null": "On GaN, this method put the conduction edge about 3 eV too low for MgO, and 1.5 eV too high for an oxide of Al and Ti, so it gives no barrier for electrons for insulators like those.", "quench_ps": 14.1, "partly_crystallised": false, "strongest_bragg_peak_of_the_cations": 0.209, "barriers_ev": {"electrons": null, "holes": 3.127}, "r2scan_gap_at_one_k_point_ev": 2.856, "largest_force_left_ev_angstrom": 0.051, "structure_from_learned_potential": {"lattice_angstrom": [[9.228, 5.328, 0.0], [-9.228, 5.328, 0.0], [0.0, 0.0, 45.134]], "sites_fractional": [["Si", 0.9984, 0.5011, 0.6065], ["Si", 0.1674, 0.8345, 0.6077], ["Si", 0.9999, 0.0016, 0.6075], ["Si", 0.1668, 0.3341, 0.6076], ["Si", 0.3333, 0.6685, 0.6079], ["Si", 0.3342, 0.1686, 0.6071], ["Si", 0.5003, 0.5008, 0.6072], ["Si", 0.6668, 0.834, 0.6075], ["Si", 0.4985, 0.0008, 0.6076], ["Si", 0.6674, 0.3372, 0.6058], ["Si", 0.8347, 0.67, 0.6082], ["Si", 0.8313, 0.1665, 0.607], ["C", 0.1664, 0.6671, 0.5938], ["C", 0.3326, 0.001, 0.5934], ["C", 0.1668, 0.1682, 0.5936], ["C", 0.3332, 0.5012, 0.5939], ["C", 0.5, 0.834, 0.5937], ["C", 0.4998, 0.3348, 0.593], ["C", 0.667, 0.6675, 0.5937], ["C", 0.8329, 0.0008, 0.5934], ["C", 0.666, 0.168, 0.5934], ["C", 0.8345, 0.5036, 0.5929], ["C", 0.0011, 0.8353, 0.5937], ["C", 0.9996, 0.3339, 0.5938], ["Si", 0.1667, 0.6668, 0.5515], ["Si", 0.333, 0.0, 0.5515], ["Si", 0.1666, 0.1668, 0.5515], ["Si", 0.3333, 0.5003, 0.5516], ["Si", 0.4999, 0.8333, 0.5517], ["Si", 0.4998, 0.3335, 0.5512], ["Si", 0.6667, 0.6668, 0.5516], ["Si", 0.8331, 0.9999, 0.5515], ["Si", 0.6664, 0.1666, 0.5514], ["Si", 0.8337, 0.501, 0.5512], ["Si", 0.0002, 0.8337, 0.5517], ["Si", 1.0, 0.3333, 0.5515], ["C", 0.1667, 0.5, 0.5376], ["C", 0.3333, 0.8333, 0.5376], ["C", 0.1667, 1.0, 0.5376], ["C", 0.3333, 0.3333, 0.5376], ["C", 0.5, 0.6667, 0.5376], ["C", 0.5, 0.1667, 0.5376], ["C", 0.6667, 0.5, 0.5376], ["C", 0.8333, 0.8333, 0.5376], ["C", 0.6667, 1.0, 0.5376], ["C", 0.8333, 0.3333, 0.5376], ["C", 0.0, 0.6667, 0.5376], ["C", 0.0, 0.1667, 0.5376], ["Si", 0.1667, 0.5, 0.4956], ["Si", 0.3333, 0.8333, 0.4956], ["Si", 0.1667, 1.0, 0.4956], ["Si", 0.3333, 0.3333, 0.4956], ["Si", 0.5, 0.6667, 0.4956], ["Si", 0.5, 0.1667, 0.4956], ["Si", 0.6667, 0.5, 0.4956], ["Si", 0.8333, 0.8333, 0.4956], ["Si", 0.6667, 1.0, 0.4956], ["Si", 0.8333, 0.3333, 0.4956], ["Si", 0.0, 0.6667, 0.4956], ["Si", 0.0, 0.1667, 0.4956], ["C", 0.1667, 0.6667, 0.4816], ["C", 0.3333, 0.0, 0.4816], ["C", 0.1667, 0.1667, 0.4816], ["C", 0.3333, 0.5, 0.4816], ["C", 0.5, 0.8333, 0.4816], ["C", 0.5, 0.3333, 0.4816], ["C", 0.6667, 0.6667, 0.4816], ["C", 0.8333, 0.0, 0.4816], ["C", 0.6667, 0.1667, 0.4816], ["C", 0.8333, 0.5, 0.4816], ["C", 0.0, 0.8333, 0.4816], ["C", 0.0, 0.3333, 0.4816], ["Si", 0.1667, 0.6667, 0.4398], ["Si", 0.3333, 0.0, 0.4398], ["Si", 0.1667, 0.1667, 0.4398], ["Si", 0.3333, 0.5, 0.4398], ["Si", 0.5, 0.8333, 0.4398], ["Si", 0.5, 0.3333, 0.4398], ["Si", 0.6667, 0.6667, 0.4398], ["Si", 0.8333, 0.0, 0.4398], ["Si", 0.6667, 0.1667, 0.4398], ["Si", 0.8333, 0.5, 0.4398], ["Si", 0.0, 0.8333, 0.4398], ["Si", 0.0, 0.3333, 0.4398], ["C", 1.0, 0.5, 0.426], ["C", 0.1667, 0.8333, 0.426], ["C", 0.0, 0.0, 0.426], ["C", 0.1667, 0.3333, 0.426], ["C", 0.3333, 0.6667, 0.426], ["C", 0.3333, 0.1667, 0.426], ["C", 0.5, 0.5, 0.426], ["C", 0.6667, 0.8333, 0.426], ["C", 0.5, 1.0, 0.426], ["C", 0.6667, 0.3333, 0.426], ["C", 0.8333, 0.6667, 0.426], ["C", 0.8333, 0.1667, 0.426], ["Si", 1.0, 0.5, 0.384], ["Si", 0.1667, 0.8333, 0.384], ["Si", 0.0, 0.0, 0.384], ["Si", 0.1667, 0.3333, 0.384], ["Si", 0.3333, 0.6667, 0.384], ["Si", 0.3333, 0.1667, 0.384], ["Si", 0.5, 0.5, 0.384], ["Si", 0.6667, 0.8333, 0.384], ["Si", 0.5, 1.0, 0.384], ["Si", 0.6667, 0.3333, 0.384], ["Si", 0.8333, 0.6667, 0.384], ["Si", 0.8333, 0.1667, 0.384], ["C", 0.1667, 0.6667, 0.3701], ["C", 0.3333, 0.0, 0.3701], ["C", 0.1667, 0.1667, 0.3701], ["C", 0.3333, 0.5, 0.3701], ["C", 0.5, 0.8333, 0.3701], ["C", 0.5, 0.3333, 0.3701], ["C", 0.6667, 0.6667, 0.3701], ["C", 0.8333, 0.0, 0.3701], ["C", 0.6667, 0.1667, 0.3701], ["C", 0.8333, 0.5, 0.3701], ["C", 0.0, 0.8333, 0.3701], ["C", 0.0, 0.3333, 0.3701], ["H", 0.1667, 0.6667, 0.3463], ["H", 0.3333, 0.0, 0.3463], ["H", 0.1667, 0.1667, 0.3463], ["H", 0.3333, 0.5, 0.3463], ["H", 0.5, 0.8333, 0.3463], ["H", 0.5, 0.3333, 0.3463], ["H", 0.6667, 0.6667, 0.3463], ["H", 0.8333, 0.0, 0.3463], ["H", 0.6667, 0.1667, 0.3463], ["H", 0.8333, 0.5, 0.3463], ["H", 0.0, 0.8333, 0.3463], ["H", 0.0, 0.3333, 0.3463], ["Si", 0.0032, 0.5, 0.0019], ["Si", 0.1655, 0.8334, 0.9987], ["Si", 0.9989, 0.0011, 0.0004], ["Si", 0.1676, 0.3319, 0.9989], ["Si", 0.3354, 0.6683, 0.9992], ["Si", 0.3352, 0.1687, 0.0004], ["Si", 0.5003, 0.5, 0.997], ["Si", 0.6688, 0.8377, 0.0005], ["Si", 0.494, 0.9964, 0.0001], ["Si", 0.6665, 0.3288, 0.9995], ["Si", 0.8319, 0.6635, 0.9998], ["Si", 0.8332, 0.1687, 0.0011], ["C", 0.1692, 0.6695, 0.0139], ["C", 0.33, 0.9992, 0.0141], ["C", 0.1664, 0.1665, 0.0138], ["C", 0.3339, 0.4991, 0.0126], ["C", 0.5009, 0.8335, 0.0141], ["C", 0.5033, 0.3363, 0.0132], ["C", 0.6662, 0.6672, 0.0126], ["C", 0.8343, 0.0027, 0.0146], ["C", 0.6648, 0.164, 0.014], ["C", 0.8327, 0.4981, 0.0139], ["C", 0.9983, 0.8326, 0.0131], ["C", 0.0016, 0.3321, 0.0143], ["Si", 0.1677, 0.6678, 0.0557], ["Si", 0.3324, 0.9995, 0.0557], ["Si", 0.1666, 0.1668, 0.0557], ["Si", 0.3336, 0.4997, 0.055], ["Si", 0.5, 0.8332, 0.0558], ["Si", 0.5009, 0.3344, 0.0553], ["Si", 0.6661, 0.6663, 0.0552], ["Si", 0.8334, 0.0005, 0.0562], ["Si", 0.6662, 0.1662, 0.0559], ["Si", 0.8327, 0.4997, 0.0558], ["Si", 0.9999, 0.8332, 0.0555], ["Si", 0.0006, 0.3329, 0.056], ["C", 0.1667, 0.5, 0.0696], ["C", 0.3333, 0.8333, 0.0696], ["C", 0.1667, 1.0, 0.0696], ["C", 0.3333, 0.3333, 0.0696], ["C", 0.5, 0.6667, 0.0696], ["C", 0.5, 0.1667, 0.0696], ["C", 0.6667, 0.5, 0.0696], ["C", 0.8333, 0.8333, 0.0696], ["C", 0.6667, 1.0, 0.0696], ["C", 0.8333, 0.3333, 0.0696], ["C", 0.0, 0.6667, 0.0696], ["C", 0.0, 0.1667, 0.0696], ["Si", 0.1667, 0.5, 0.1116], ["Si", 0.3333, 0.8333, 0.1116], ["Si", 0.1667, 1.0, 0.1116], ["Si", 0.3333, 0.3333, 0.1116], ["Si", 0.5, 0.6667, 0.1116], ["Si", 0.5, 0.1667, 0.1116], ["Si", 0.6667, 0.5, 0.1116], ["Si", 0.8333, 0.8333, 0.1116], ["Si", 0.6667, 1.0, 0.1116], ["Si", 0.8333, 0.3333, 0.1116], ["Si", 0.0, 0.6667, 0.1116], ["Si", 0.0, 0.1667, 0.1116], ["C", 0.1667, 0.6667, 0.1255], ["C", 0.3333, 0.0, 0.1255], ["C", 0.1667, 0.1667, 0.1255], ["C", 0.3333, 0.5, 0.1255], ["C", 0.5, 0.8333, 0.1255], ["C", 0.5, 0.3333, 0.1255], ["C", 0.6667, 0.6667, 0.1255], ["C", 0.8333, 0.0, 0.1255], ["C", 0.6667, 0.1667, 0.1255], ["C", 0.8333, 0.5, 0.1255], ["C", 0.0, 0.8333, 0.1255], ["C", 0.0, 0.3333, 0.1255], ["Si", 0.1667, 0.6667, 0.1674], ["Si", 0.3333, 0.0, 0.1674], ["Si", 0.1667, 0.1667, 0.1674], ["Si", 0.3333, 0.5, 0.1674], ["Si", 0.5, 0.8333, 0.1674], ["Si", 0.5, 0.3333, 0.1674], ["Si", 0.6667, 0.6667, 0.1674], ["Si", 0.8333, 0.0, 0.1674], ["Si", 0.6667, 0.1667, 0.1674], ["Si", 0.8333, 0.5, 0.1674], ["Si", 0.0, 0.8333, 0.1674], ["Si", 0.0, 0.3333, 0.1674], ["C", 1.0, 0.5, 0.1812], ["C", 0.1667, 0.8333, 0.1812], ["C", 0.0, 0.0, 0.1812], ["C", 0.1667, 0.3333, 0.1812], ["C", 0.3333, 0.6667, 0.1812], ["C", 0.3333, 0.1667, 0.1812], ["C", 0.5, 0.5, 0.1812], ["C", 0.6667, 0.8333, 0.1812], ["C", 0.5, 1.0, 0.1812], ["C", 0.6667, 0.3333, 0.1812], ["C", 0.8333, 0.6667, 0.1812], ["C", 0.8333, 0.1667, 0.1812], ["Si", 1.0, 0.5, 0.2231], ["Si", 0.1667, 0.8333, 0.2231], ["Si", 0.0, 0.0, 0.2231], ["Si", 0.1667, 0.3333, 0.2231], ["Si", 0.3333, 0.6667, 0.2231], ["Si", 0.3333, 0.1667, 0.2231], ["Si", 0.5, 0.5, 0.2231], ["Si", 0.6667, 0.8333, 0.2231], ["Si", 0.5, 1.0, 0.2231], ["Si", 0.6667, 0.3333, 0.2231], ["Si", 0.8333, 0.6667, 0.2231], ["Si", 0.8333, 0.1667, 0.2231], ["C", 0.1667, 0.6667, 0.2371], ["C", 0.3333, 0.0, 0.2371], ["C", 0.1667, 0.1667, 0.2371], ["C", 0.3333, 0.5, 0.2371], ["C", 0.5, 0.8333, 0.2371], ["C", 0.5, 0.3333, 0.2371], ["C", 0.6667, 0.6667, 0.2371], ["C", 0.8333, 0.0, 0.2371], ["C", 0.6667, 0.1667, 0.2371], ["C", 0.8333, 0.5, 0.2371], ["C", 0.0, 0.8333, 0.2371], ["C", 0.0, 0.3333, 0.2371], ["H", 0.1667, 0.6667, 0.2608], ["H", 0.3333, 0.0, 0.2608], ["H", 0.1667, 0.1667, 0.2608], ["H", 0.3333, 0.5, 0.2608], ["H", 0.5, 0.8333, 0.2608], ["H", 0.5, 0.3333, 0.2608], ["H", 0.6667, 0.6667, 0.2608], ["H", 0.8333, 0.0, 0.2608], ["H", 0.6667, 0.1667, 0.2608], ["H", 0.8333, 0.5, 0.2608], ["H", 0.0, 0.8333, 0.2608], ["H", 0.0, 0.3333, 0.2608], ["Mg", 0.1903, 0.8945, 0.8307], ["O", 0.1656, 0.327, 0.962], ["O", 0.1341, 0.7138, 0.8051], ["O", 0.4565, 0.7044, 0.907], ["O", 0.7243, 0.8596, 0.7882], ["O", 0.9988, 0.0045, 0.6439], ["O", 0.3257, 0.8601, 0.8557], ["Be", 0.3765, 0.4263, 0.7719], ["O", 0.617, 0.0671, 0.8192], ["O", 0.7, 0.6967, 0.7434], ["Mg", 0.4321, 0.3316, 0.8803], ["O", 0.8982, 0.3186, 0.8267], ["Be", 0.179, 0.8654, 0.9288], ["Mg", 0.3793, 0.5343, 0.8325], ["O", 0.2838, 0.9958, 0.7411], ["O", 0.3356, 0.3328, 0.6981], ["Be", 0.935, 0.1113, 0.7259], ["Mg", 0.1583, 0.6641, 0.6696], ["O", 0.6241, 0.1008, 0.9187], ["O", 0.354, 0.8508, 0.6984], ["O", 0.505, 0.177, 0.6949], ["Mg", 0.4046, 0.2106, 0.7275], ["Mg", 0.1794, 0.1534, 0.9401], ["Mg", 0.3332, 0.6565, 0.7196], ["O", 0.6691, 0.8336, 0.6441], ["Mg", 0.829, 0.6471, 0.716], ["Mg", 0.6221, 0.7042, 0.8838], ["O", 0.324, 0.0364, 0.7983], ["Mg", 0.9655, 0.6928, 0.7815], ["Mg", 0.1839, 0.3442, 0.7228], ["Be", 0.9519, 0.2142, 0.8383], ["O", 0.4784, 0.3774, 0.7563], ["O", 0.9764, 0.2393, 0.8734], ["O", 0.4767, 0.9867, 0.9646], ["O", 0.7655, 0.6654, 0.9062], ["O", 0.0241, 0.9025, 0.8564], ["O", 0.7905, 0.9811, 0.7386], ["Mg", 0.1858, 0.064, 0.8798], ["Be", 0.8402, 0.0274, 0.9509], ["Mg", 0.3374, 0.5031, 0.6679], ["Mg", 0.6341, 0.893, 0.8231], ["Be", 0.6582, 0.2448, 0.8999], ["Mg", 0.3182, 0.7393, 0.78], ["Be", 0.7278, 0.1595, 0.6708], ["O", 0.1476, 0.82, 0.9624], ["O", 0.9838, 0.007, 0.9636], ["Mg", 0.8356, 0.9981, 0.6693], ["O", 0.3581, 0.1559, 0.8542], ["Be", 0.0383, 0.6248, 0.7296], ["Mg", 0.9866, 0.6303, 0.9438], ["Mg", 0.3429, 0.0132, 0.6692], ["Mg", 0.0929, 0.9911, 0.7286], ["O", 0.8373, 0.6777, 0.6444], ["Be", 0.72, 0.7164, 0.7778], ["O", 0.5542, 0.3073, 0.9088], ["O", 0.1612, 0.4558, 0.9097], ["O", 0.8401, 0.9888, 0.9186], ["O", 0.4977, 0.6663, 0.6943], ["Mg", 0.6647, 0.6635, 0.6673], ["Mg", 0.1723, 0.1692, 0.669], ["Mg", 0.5074, 0.8427, 0.6685], ["Be", 0.8253, 0.4155, 0.6576], ["Mg", 0.8895, 0.3751, 0.8746], ["O", 0.3344, 0.5139, 0.7494], ["O", 0.3395, 0.1753, 0.6435], ["O", 0.1679, 0.3345, 0.6444], ["O", 0.5037, 0.5029, 0.9602], ["Mg", 0.7719, 0.0664, 0.8887], ["O", 0.6852, 0.2131, 0.8665], ["Mg", 0.9421, 0.7136, 0.8811], ["O", 0.242, 0.017, 0.9174], ["O", 0.0471, 0.9034, 0.7713], ["Mg", 0.3995, 0.2421, 0.8143], ["Mg", 0.0113, 0.3386, 0.6707], ["O", 0.8423, 0.8313, 0.6964], ["Be", 0.2557, 0.8513, 0.7238], ["O", 0.6706, 0.0209, 0.6889], ["O", 0.1963, 0.7073, 0.7435], ["Mg", 0.4515, 0.1275, 0.9375], ["Mg", 0.8184, 0.8091, 0.9379], ["Be", 0.7352, 0.2285, 0.9423], ["O", 0.007, 0.4952, 0.9663], ["O", 0.677, 0.3516, 0.6421], ["O", 0.3495, 0.677, 0.9633], ["O", 0.8359, 0.3496, 0.9172], ["O", 0.956, 0.0832, 0.8244], ["O", 0.1687, 0.8305, 0.6443], ["Mg", 0.4834, 0.0636, 0.8529], ["Mg", 0.6717, 0.4109, 0.7732], ["O", 0.6563, 0.4928, 0.6974], ["Mg", 0.0097, 0.8394, 0.6683], ["O", 0.8921, 0.5492, 0.8548], ["O", 0.6673, 0.3129, 0.963], ["O", 0.6168, 0.2199, 0.7494], ["O", 0.9947, 0.173, 0.695], ["Be", 0.3187, 0.7327, 0.8387], ["O", 0.8296, 0.6537, 0.9628], ["O", 0.219, 0.573, 0.8503], ["Mg", 0.5108, 0.5231, 0.7231], ["O", 0.3298, 0.6683, 0.6445], ["O", 0.8317, 0.1662, 0.6437], ["O", 0.8356, 0.1713, 0.963], ["O", 0.7598, 0.6171, 0.7957], ["O", 0.689, 0.8645, 0.9639], ["Mg", 0.5286, 0.0831, 0.7827], ["O", 0.3374, 0.1756, 0.9649], ["Be", 0.758, 0.8347, 0.7237], ["O", 0.4999, 0.4988, 0.6439], ["O", 0.429, 0.7326, 0.8159], ["O", 0.5144, 0.907, 0.7589], ["Mg", 0.012, 0.3589, 0.9402], ["O", 0.224, 0.2522, 0.8973], ["O", 0.9857, 0.4945, 0.6439], ["O", 0.4924, 0.9963, 0.6435], ["Mg", 0.6956, 0.3358, 0.7132], ["Be", 0.6625, 0.9123, 0.7621], ["Mg", 0.5065, 0.3351, 0.6684], ["Mg", 0.702, 0.5107, 0.8353], ["O", 0.1002, 0.7247, 0.9085], ["Be", 0.1261, 0.3189, 0.891], ["Be", 0.7167, 0.2369, 0.8287], ["Mg", 0.037, 0.5336, 0.8286], ["O", 0.8896, 0.5509, 0.7472], ["O", 0.1686, 0.0073, 0.69], ["Be", 0.9081, 0.9544, 0.8474], ["Mg", 0.5437, 0.0324, 0.7197], ["Mg", 0.6541, 0.4772, 0.9362], ["O", 0.1739, 0.4997, 0.6949], ["Mg", 0.3412, 0.5242, 0.9377], ["Mg", 0.9518, 0.0241, 0.7829], ["O", 0.3419, 0.3849, 0.8043], ["O", 0.0647, 0.1536, 0.7475], ["O", 0.8203, 0.3219, 0.6844], ["O", 0.5328, 0.5215, 0.8574], ["Be", 0.218, 0.9732, 0.7727], ["O", 0.7437, 0.8921, 0.859], ["Mg", 0.2482, 0.6565, 0.8921], ["O", 0.6248, 0.3175, 0.8137], ["O", 0.0281, 0.6953, 0.7001], ["Mg", 0.513, 0.8506, 0.9408]]}, "structure_after_r2scan": {"lattice_angstrom": [[9.228, 5.328, 0.0], [-9.228, 5.328, 0.0], [0.0, 0.0, 45.134]], "sites_fractional": [["Si", 0.9981, 0.5004, 0.6068], ["Si", 0.1677, 0.8339, 0.6078], ["Si", 0.0002, 0.0014, 0.6074], ["Si", 0.1667, 0.3338, 0.6074], ["Si", 0.334, 0.6675, 0.6077], ["Si", 0.3346, 0.1677, 0.6068], ["Si", 0.5007, 0.4999, 0.607], ["Si", 0.6674, 0.8332, 0.6076], ["Si", 0.4987, 0.9996, 0.6076], ["Si", 0.6673, 0.336, 0.6057], ["Si", 0.8355, 0.6696, 0.6083], ["Si", 0.8313, 0.1659, 0.6071], ["C", 0.1665, 0.6665, 0.594], ["C", 0.3328, 0.0, 0.5933], ["C", 0.1669, 0.1677, 0.5935], ["C", 0.3335, 0.5006, 0.5937], ["C", 0.5007, 0.8333, 0.5936], ["C", 0.5002, 0.3341, 0.5928], ["C", 0.6676, 0.667, 0.5937], ["C", 0.8332, 0.0005, 0.5935], ["C", 0.666, 0.1672, 0.5934], ["C", 0.8346, 0.503, 0.593], ["C", 0.0015, 0.835, 0.5938], ["C", 0.9993, 0.3336, 0.5938], ["Si", 0.1665, 0.6666, 0.5517], ["Si", 0.333, 0.9998, 0.5516], ["Si", 0.1666, 0.1667, 0.5516], ["Si", 0.3334, 0.5001, 0.5516], ["Si", 0.5001, 0.8331, 0.5517], ["Si", 0.4999, 0.3334, 0.5512], ["Si", 0.6669, 0.6667, 0.5517], ["Si", 0.8331, 0.9999, 0.5516], ["Si", 0.6664, 0.1663, 0.5515], ["Si", 0.8338, 0.501, 0.5513], ["Si", 0.0003, 0.8336, 0.5518], ["Si", 0.9998, 0.3333, 0.5516], ["C", 0.1667, 0.5, 0.5376], ["C", 0.3333, 0.8333, 0.5376], ["C", 0.1667, 1.0, 0.5376], ["C", 0.3333, 0.3333, 0.5376], ["C", 0.5, 0.6667, 0.5376], ["C", 0.5, 0.1667, 0.5376], ["C", 0.6667, 0.5, 0.5376], ["C", 0.8333, 0.8333, 0.5376], ["C", 0.6667, 1.0, 0.5376], ["C", 0.8333, 0.3333, 0.5376], ["C", 0.0, 0.6667, 0.5376], ["C", 0.0, 0.1667, 0.5376], ["Si", 0.1667, 0.5, 0.4956], ["Si", 0.3333, 0.8333, 0.4956], ["Si", 0.1667, 1.0, 0.4956], ["Si", 0.3333, 0.3333, 0.4956], ["Si", 0.5, 0.6667, 0.4956], ["Si", 0.5, 0.1667, 0.4956], ["Si", 0.6667, 0.5, 0.4956], ["Si", 0.8333, 0.8333, 0.4956], ["Si", 0.6667, 1.0, 0.4956], ["Si", 0.8333, 0.3333, 0.4956], ["Si", 0.0, 0.6667, 0.4956], ["Si", 0.0, 0.1667, 0.4956], ["C", 0.1667, 0.6667, 0.4816], ["C", 0.3333, 0.0, 0.4816], ["C", 0.1667, 0.1667, 0.4816], ["C", 0.3333, 0.5, 0.4816], ["C", 0.5, 0.8333, 0.4816], ["C", 0.5, 0.3333, 0.4816], ["C", 0.6667, 0.6667, 0.4816], ["C", 0.8333, 0.0, 0.4816], ["C", 0.6667, 0.1667, 0.4816], ["C", 0.8333, 0.5, 0.4816], ["C", 0.0, 0.8333, 0.4816], ["C", 0.0, 0.3333, 0.4816], ["Si", 0.1667, 0.6667, 0.4398], ["Si", 0.3333, 0.0, 0.4398], ["Si", 0.1667, 0.1667, 0.4398], ["Si", 0.3333, 0.5, 0.4398], ["Si", 0.5, 0.8333, 0.4398], ["Si", 0.5, 0.3333, 0.4398], ["Si", 0.6667, 0.6667, 0.4398], ["Si", 0.8333, 0.0, 0.4398], ["Si", 0.6667, 0.1667, 0.4398], ["Si", 0.8333, 0.5, 0.4398], ["Si", 0.0, 0.8333, 0.4398], ["Si", 0.0, 0.3333, 0.4398], ["C", 1.0, 0.5, 0.426], ["C", 0.1667, 0.8333, 0.426], ["C", 0.0, 0.0, 0.426], ["C", 0.1667, 0.3333, 0.426], ["C", 0.3333, 0.6667, 0.426], ["C", 0.3333, 0.1667, 0.426], ["C", 0.5, 0.5, 0.426], ["C", 0.6667, 0.8333, 0.426], ["C", 0.5, 1.0, 0.426], ["C", 0.6667, 0.3333, 0.426], ["C", 0.8333, 0.6667, 0.426], ["C", 0.8333, 0.1667, 0.426], ["Si", 1.0, 0.5, 0.384], ["Si", 0.1667, 0.8333, 0.384], ["Si", 0.0, 0.0, 0.384], ["Si", 0.1667, 0.3333, 0.384], ["Si", 0.3333, 0.6667, 0.384], ["Si", 0.3333, 0.1667, 0.384], ["Si", 0.5, 0.5, 0.384], ["Si", 0.6667, 0.8333, 0.384], ["Si", 0.5, 1.0, 0.384], ["Si", 0.6667, 0.3333, 0.384], ["Si", 0.8333, 0.6667, 0.384], ["Si", 0.8333, 0.1667, 0.384], ["C", 0.1667, 0.6667, 0.3701], ["C", 0.3333, 0.0, 0.3701], ["C", 0.1667, 0.1667, 0.3701], ["C", 0.3333, 0.5, 0.3701], ["C", 0.5, 0.8333, 0.3701], ["C", 0.5, 0.3333, 0.3701], ["C", 0.6667, 0.6667, 0.3701], ["C", 0.8333, 0.0, 0.3701], ["C", 0.6667, 0.1667, 0.3701], ["C", 0.8333, 0.5, 0.3701], ["C", 0.0, 0.8333, 0.3701], ["C", 0.0, 0.3333, 0.3701], ["H", 0.1667, 0.6667, 0.3463], ["H", 0.3333, 0.0, 0.3463], ["H", 0.1667, 0.1667, 0.3463], ["H", 0.3333, 0.5, 0.3463], ["H", 0.5, 0.8333, 0.3463], ["H", 0.5, 0.3333, 0.3463], ["H", 0.6667, 0.6667, 0.3463], ["H", 0.8333, 0.0, 0.3463], ["H", 0.6667, 0.1667, 0.3463], ["H", 0.8333, 0.5, 0.3463], ["H", 0.0, 0.8333, 0.3463], ["H", 0.0, 0.3333, 0.3463], ["Si", 0.0021, 0.4986, 0.0017], ["Si", 0.1646, 0.8324, 0.9988], ["Si", 0.9982, 0.9997, 0.0005], ["Si", 0.1667, 0.3307, 0.999], ["Si", 0.3344, 0.6671, 0.9992], ["Si", 0.3342, 0.1675, 0.0004], ["Si", 0.4992, 0.4987, 0.9973], ["Si", 0.6678, 0.8361, 0.0006], ["Si", 0.4929, 0.9949, 0.0003], ["Si", 0.6656, 0.3272, 0.9996], ["Si", 0.8308, 0.6621, 0.9999], ["Si", 0.832, 0.1671, 0.0012], ["C", 0.1682, 0.6681, 0.0138], ["C", 0.3294, 0.9984, 0.0141], ["C", 0.1659, 0.1655, 0.0138], ["C", 0.3329, 0.4981, 0.0126], ["C", 0.5, 0.8323, 0.0141], ["C", 0.5024, 0.3349, 0.0132], ["C", 0.6653, 0.666, 0.0126], ["C", 0.8335, 0.0014, 0.0146], ["C", 0.6639, 0.1624, 0.014], ["C", 0.832, 0.4968, 0.0138], ["C", 0.9975, 0.8314, 0.0131], ["C", 0.0006, 0.331, 0.0141], ["Si", 0.1675, 0.6676, 0.0556], ["Si", 0.3321, 0.9992, 0.0556], ["Si", 0.1665, 0.1666, 0.0556], ["Si", 0.3334, 0.4994, 0.055], ["Si", 0.4999, 0.833, 0.0557], ["Si", 0.5007, 0.3342, 0.0552], ["Si", 0.6659, 0.6661, 0.0552], ["Si", 0.8333, 0.0004, 0.0561], ["Si", 0.666, 0.1658, 0.0558], ["Si", 0.8326, 0.4993, 0.0557], ["Si", 0.9997, 0.833, 0.0554], ["Si", 0.0004, 0.3327, 0.0559], ["C", 0.1667, 0.5, 0.0696], ["C", 0.3333, 0.8333, 0.0696], ["C", 0.1667, 1.0, 0.0696], ["C", 0.3333, 0.3333, 0.0696], ["C", 0.5, 0.6667, 0.0696], ["C", 0.5, 0.1667, 0.0696], ["C", 0.6667, 0.5, 0.0696], ["C", 0.8333, 0.8333, 0.0696], ["C", 0.6667, 1.0, 0.0696], ["C", 0.8333, 0.3333, 0.0696], ["C", 0.0, 0.6667, 0.0696], ["C", 0.0, 0.1667, 0.0696], ["Si", 0.1667, 0.5, 0.1116], ["Si", 0.3333, 0.8333, 0.1116], ["Si", 0.1667, 1.0, 0.1116], ["Si", 0.3333, 0.3333, 0.1116], ["Si", 0.5, 0.6667, 0.1116], ["Si", 0.5, 0.1667, 0.1116], ["Si", 0.6667, 0.5, 0.1116], ["Si", 0.8333, 0.8333, 0.1116], ["Si", 0.6667, 1.0, 0.1116], ["Si", 0.8333, 0.3333, 0.1116], ["Si", 0.0, 0.6667, 0.1116], ["Si", 0.0, 0.1667, 0.1116], ["C", 0.1667, 0.6667, 0.1255], ["C", 0.3333, 0.0, 0.1255], ["C", 0.1667, 0.1667, 0.1255], ["C", 0.3333, 0.5, 0.1255], ["C", 0.5, 0.8333, 0.1255], ["C", 0.5, 0.3333, 0.1255], ["C", 0.6667, 0.6667, 0.1255], ["C", 0.8333, 0.0, 0.1255], ["C", 0.6667, 0.1667, 0.1255], ["C", 0.8333, 0.5, 0.1255], ["C", 0.0, 0.8333, 0.1255], ["C", 0.0, 0.3333, 0.1255], ["Si", 0.1667, 0.6667, 0.1674], ["Si", 0.3333, 0.0, 0.1674], ["Si", 0.1667, 0.1667, 0.1674], ["Si", 0.3333, 0.5, 0.1674], ["Si", 0.5, 0.8333, 0.1674], ["Si", 0.5, 0.3333, 0.1674], ["Si", 0.6667, 0.6667, 0.1674], ["Si", 0.8333, 0.0, 0.1674], ["Si", 0.6667, 0.1667, 0.1674], ["Si", 0.8333, 0.5, 0.1674], ["Si", 0.0, 0.8333, 0.1674], ["Si", 0.0, 0.3333, 0.1674], ["C", 1.0, 0.5, 0.1812], ["C", 0.1667, 0.8333, 0.1812], ["C", 0.0, 0.0, 0.1812], ["C", 0.1667, 0.3333, 0.1812], ["C", 0.3333, 0.6667, 0.1812], ["C", 0.3333, 0.1667, 0.1812], ["C", 0.5, 0.5, 0.1812], ["C", 0.6667, 0.8333, 0.1812], ["C", 0.5, 1.0, 0.1812], ["C", 0.6667, 0.3333, 0.1812], ["C", 0.8333, 0.6667, 0.1812], ["C", 0.8333, 0.1667, 0.1812], ["Si", 1.0, 0.5, 0.2231], ["Si", 0.1667, 0.8333, 0.2231], ["Si", 0.0, 0.0, 0.2231], ["Si", 0.1667, 0.3333, 0.2231], ["Si", 0.3333, 0.6667, 0.2231], ["Si", 0.3333, 0.1667, 0.2231], ["Si", 0.5, 0.5, 0.2231], ["Si", 0.6667, 0.8333, 0.2231], ["Si", 0.5, 1.0, 0.2231], ["Si", 0.6667, 0.3333, 0.2231], ["Si", 0.8333, 0.6667, 0.2231], ["Si", 0.8333, 0.1667, 0.2231], ["C", 0.1667, 0.6667, 0.2371], ["C", 0.3333, 0.0, 0.2371], ["C", 0.1667, 0.1667, 0.2371], ["C", 0.3333, 0.5, 0.2371], ["C", 0.5, 0.8333, 0.2371], ["C", 0.5, 0.3333, 0.2371], ["C", 0.6667, 0.6667, 0.2371], ["C", 0.8333, 0.0, 0.2371], ["C", 0.6667, 0.1667, 0.2371], ["C", 0.8333, 0.5, 0.2371], ["C", 0.0, 0.8333, 0.2371], ["C", 0.0, 0.3333, 0.2371], ["H", 0.1667, 0.6667, 0.2608], ["H", 0.3333, 0.0, 0.2608], ["H", 0.1667, 0.1667, 0.2608], ["H", 0.3333, 0.5, 0.2608], ["H", 0.5, 0.8333, 0.2608], ["H", 0.5, 0.3333, 0.2608], ["H", 0.6667, 0.6667, 0.2608], ["H", 0.8333, 0.0, 0.2608], ["H", 0.6667, 0.1667, 0.2608], ["H", 0.8333, 0.5, 0.2608], ["H", 0.0, 0.8333, 0.2608], ["H", 0.0, 0.3333, 0.2608], ["Mg", 0.1902, 0.8871, 0.8308], ["O", 0.1645, 0.3254, 0.962], ["O", 0.1306, 0.7053, 0.8056], ["O", 0.4551, 0.7012, 0.9068], ["O", 0.7237, 0.8508, 0.7882], ["O", 0.9997, 0.0046, 0.6439], ["O", 0.323, 0.8475, 0.8562], ["Be", 0.3778, 0.4096, 0.7701], ["O", 0.6137, 0.0563, 0.8201], ["O", 0.6998, 0.6885, 0.7432], ["Mg", 0.4291, 0.3234, 0.8801], ["O", 0.8945, 0.3097, 0.8265], ["Be", 0.1762, 0.8622, 0.9288], ["Mg", 0.3772, 0.5228, 0.8312], ["O", 0.2733, 0.9758, 0.7402], ["O", 0.3345, 0.3335, 0.6958], ["Be", 0.9374, 0.1041, 0.7257], ["Mg", 0.1694, 0.6678, 0.6698], ["O", 0.6202, 0.0947, 0.9187], ["O", 0.3489, 0.8396, 0.6975], ["O", 0.4989, 0.1712, 0.6952], ["Mg", 0.3635, 0.186, 0.722], ["Mg", 0.1765, 0.1499, 0.9404], ["Mg", 0.3375, 0.6502, 0.7201], ["O", 0.671, 0.8323, 0.6443], ["Mg", 0.8318, 0.6414, 0.7168], ["Mg", 0.6177, 0.6956, 0.8835], ["O", 0.3219, 0.0239, 0.7976], ["Mg", 0.96, 0.6834, 0.7827], ["Mg", 0.1808, 0.3389, 0.7218], ["Be", 0.9509, 0.2077, 0.8383], ["O", 0.4734, 0.3545, 0.7534], ["O", 0.975, 0.2338, 0.8733], ["O", 0.4748, 0.9837, 0.9647], ["O", 0.7616, 0.6599, 0.9062], ["O", 0.021, 0.8957, 0.8563], ["O", 0.7917, 0.9741, 0.7387], ["Mg", 0.182, 0.0587, 0.8796], ["Be", 0.8402, 0.0239, 0.9513], ["Mg", 0.3383, 0.5008, 0.6675], ["Mg", 0.6318, 0.8835, 0.823], ["Be", 0.6568, 0.2398, 0.9001], ["Mg", 0.3211, 0.7418, 0.7806], ["Be", 0.7287, 0.1581, 0.6714], ["O", 0.1454, 0.8186, 0.9624], ["O", 0.9824, 0.0049, 0.9638], ["Mg", 0.8357, 0.9986, 0.6691], ["O", 0.3548, 0.1444, 0.8541], ["Be", 0.0434, 0.619, 0.732], ["Mg", 0.9857, 0.6299, 0.9443], ["Mg", 0.3442, 0.0103, 0.6685], ["Mg", 0.0759, 0.9593, 0.7277], ["O", 0.8405, 0.6787, 0.6446], ["Be", 0.7167, 0.7066, 0.7777], ["O", 0.5521, 0.3021, 0.9087], ["O", 0.1575, 0.4518, 0.9096], ["O", 0.8408, 0.9871, 0.9187], ["O", 0.5018, 0.6632, 0.6942], ["Mg", 0.6659, 0.6597, 0.6671], ["Mg", 0.1725, 0.1713, 0.6677], ["Mg", 0.5084, 0.8402, 0.6684], ["Be", 0.823, 0.4141, 0.6579], ["Mg", 0.8874, 0.3687, 0.8746], ["O", 0.3367, 0.4992, 0.7481], ["O", 0.3397, 0.173, 0.6431], ["O", 0.1666, 0.3344, 0.644], ["O", 0.5015, 0.5005, 0.9605], ["Mg", 0.7704, 0.0615, 0.8889], ["O", 0.6831, 0.2071, 0.8667], ["Mg", 0.9374, 0.7062, 0.881], ["O", 0.2397, 0.0134, 0.9171], ["O", 0.0421, 0.8911, 0.7719], ["Mg", 0.3977, 0.2286, 0.8139], ["Mg", 0.0099, 0.3387, 0.6705], ["O", 0.8531, 0.832, 0.6976], ["Be", 0.2363, 0.829, 0.7219], ["O", 0.669, 0.0189, 0.6892], ["O", 0.2008, 0.6929, 0.7444], ["Mg", 0.4489, 0.1234, 0.9379], ["Mg", 0.8137, 0.8043, 0.9379], ["Be", 0.7321, 0.2221, 0.9425], ["O", 0.0051, 0.4927, 0.966], ["O", 0.6761, 0.3498, 0.6419], ["O", 0.3488, 0.6745, 0.9634], ["O", 0.832, 0.341, 0.917], ["O", 0.9555, 0.0767, 0.8244], ["O", 0.1689, 0.8303, 0.6445], ["Mg", 0.4809, 0.0526, 0.854], ["Mg", 0.667, 0.3941, 0.7726], ["O", 0.6609, 0.4909, 0.6966], ["Mg", 0.0141, 0.8457, 0.6678], ["O", 0.8894, 0.5416, 0.8546], ["O", 0.6654, 0.3094, 0.963], ["O", 0.6343, 0.2104, 0.7501], ["O", 0.9934, 0.173, 0.695], ["Be", 0.3158, 0.7203, 0.8388], ["O", 0.8268, 0.6509, 0.9629], ["O", 0.2155, 0.5608, 0.85], ["Mg", 0.51, 0.5124, 0.7222], ["O", 0.3321, 0.6665, 0.6443], ["O", 0.8314, 0.1653, 0.6439], ["O", 0.8338, 0.1677, 0.963], ["O", 0.7534, 0.6043, 0.7955], ["O", 0.6877, 0.8619, 0.9639], ["Mg", 0.5332, 0.0781, 0.7829], ["O", 0.3354, 0.1734, 0.9648], ["Be", 0.7583, 0.8278, 0.724], ["O", 0.5008, 0.4973, 0.6436], ["O", 0.4266, 0.723, 0.816], ["O", 0.5153, 0.899, 0.7594], ["Mg", 0.0089, 0.3544, 0.9404], ["O", 0.2224, 0.2489, 0.8969], ["O", 0.9846, 0.4943, 0.6443], ["O", 0.492, 0.993, 0.6433], ["Mg", 0.6837, 0.3235, 0.7135], ["Be", 0.6639, 0.9062, 0.7622], ["Mg", 0.507, 0.3327, 0.6675], ["Mg", 0.6976, 0.4993, 0.8348], ["O", 0.0966, 0.7218, 0.9085], ["Be", 0.1249, 0.3164, 0.8907], ["Be", 0.7137, 0.2265, 0.8291], ["Mg", 0.0349, 0.524, 0.8284], ["O", 0.8925, 0.5457, 0.7476], ["O", 0.1769, 0.019, 0.6907], ["Be", 0.9055, 0.9473, 0.8473], ["Mg", 0.5382, 0.0255, 0.7206], ["Mg", 0.6502, 0.4713, 0.9369], ["O", 0.1743, 0.4987, 0.6945], ["Mg", 0.3377, 0.5197, 0.9384], ["Mg", 0.953, 0.0167, 0.7827], ["O", 0.3475, 0.3754, 0.8029], ["O", 0.0687, 0.1409, 0.7463], ["O", 0.8168, 0.3205, 0.6847], ["O", 0.5299, 0.5124, 0.857], ["Be", 0.2145, 0.9618, 0.7719], ["O", 0.7421, 0.8848, 0.859], ["Mg", 0.2475, 0.6525, 0.8917], ["O", 0.6208, 0.305, 0.8135], ["O", 0.0516, 0.7198, 0.7049], ["Mg", 0.5117, 0.8476, 0.941]]}, "definitions": "The barrier for holes is the channel's valence edge less the insulator's, and that for electrons is the insulator's conduction edge less the channel's. By our own rule, the glass's valence edge passes over one filled level for every 20 anions, which in oxides usually puts it 0.2 to 0.7 eV under the highest, and with nitrogen can put it further. Its conduction edge passes over up to as many empty levels that are spread over fewer than ten atoms.", "run_times": ["r²SCAN and HSE06 on the channel's crystal (8 atoms): 8 s on 16 vCPUs (Intel Xeon).", "melt, quench and vibrations of the glass with PET-MAD, 6 runs (140 atoms): 1,816 to 5,240 s each on 4 vCPUs (AMD EPYC, Intel Xeon).", "r²SCAN relaxation of the glass in the DFT code, 6 runs (140 atoms): 173 to 536 s each on 16 vCPUs (AMD EPYC, Intel Xeon).", "levels of the glass in the DFT code, once with HSE06 and twice with dielectric-dependent PBE0, 6 runs (140 atoms): 288 to 560 s each on 16 vCPUs (AMD EPYC, Intel Xeon).", "melt and quench of the insulator on the channel with PET-MAD, 10 runs (308 atoms): 666 to 1,912 s each on 16 vCPUs (AMD EPYC, Intel Xeon).", "r²SCAN relaxation of the stack in the DFT code, 10 runs (404 atoms): 232 to 418 s each on 16 vCPUs (Intel Xeon)."]}